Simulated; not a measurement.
{"formula": "KScS2", "space_group": "R-3m", "property": "Bader charges", "method": {"name": "r²SCAN, with Bader's analysis of the density", "program": "our DFT code", "known_error": "In our tests on over 100 crystals, our DFT code's and VASP's mean charges of an element differed by 0.01 e in the median, and by about 0.3 e at most, in perchlorates, where our DFT code's match a calculation with all the electrons."}, "notes": ["A Bader charge is not an oxidation state: in a salt it's usually smaller, and in an alloy it also counts how the atoms share the space.", "Our own script averages the atoms' charges, and gives any maximum of the density on a bond between two like atoms of a non-metal or metalloid to those atoms.", "The remaining notes are on the crystal's structure and ground state.", "The gap in r²SCAN is typically 20 to 30% too narrow, by our tests."], "values": {"mean_charges_e": {"K": 0.8, "Sc": 1.9, "S": -1.35}, "mean_basin_volumes_Å3": {"K": 20.2, "Sc": 10.3, "S": 30.7}}, "structure": {"cell": {"a": 3.827, "c": 21.758}, "sites": [["K", "3a", 0, 0, 0], ["Sc", "3b", 0, 0, 0.5], ["S", "6c", 0, 0, 0.231]], "relaxed_in": "r²SCAN", "starting_structure": "a measured one from the Crystallography Open Database"}, "ground_state": {"method": "r²SCAN", "program": "our DFT code", "energy_above_hull_meV_per_atom": 0, "magnetic_order": "none"}, "run_times": {"this_property": ["Our DFT code, r²SCAN single point with Bader charges (4 atoms, 400 k-points): 6 s on 4 vCPUs (AMD EPYC)."]}}